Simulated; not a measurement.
{"material": "Pm-3m Cu₃Au(111) on Pm-3m NbRh₃(111)", "family": "joints between two conductors", "design": {"substrate": "NbRh3", "film": "Cu3Au", "fit": 1}, "method": "One abrupt interface between two stoichiometric slabs in vacuum, at 0 K, with the film strained to the substrate. Indices are on the axes of each space group's standard setting. Each crystal was relaxed beforehand in r²SCAN+rVV10 in VASP. The learned potential PET-MAD ranked its faces and endings, and with D3 chose the arrangement, and but for magnetic metals and some other magnets set the film's thinning and inner displacements and each slab's far face, which DFT holds as they are. r²SCAN+rVV10 in our DFT code (PAW, 480 eV, dipole correction) relaxed up to 6 Å on each side of the interface, and the same atoms of each slab alone, for up to three pairs of endings. The values are those of the pair with the highest work of separation less the cost of its two cuts, which is the potential's less what the bare slabs gain in DFT.", "check_against_measurements": {"summary": "The works were compared with published values for 30 pairs. The 6 pairs of solid elements, whose values rest on estimated surface energies, were 0.27 J/m² off (root mean square), but the 24 of a metal on a carbide, nitride or boride, mostly measured as liquid drops and then raised by 28% (the median by which the solid metals' calculated surface energies exceed their liquids' measured surface tensions), were 1.3 J/m² too high on average, and their differences hardly beat predicting none (1.15 against 1.26 J/m²). The work functions of 41 faces, nearly all of elements, were 0.31 eV off, and 0.11 eV too low on average. Works between other compounds, and the distance, are unchecked. About a fifth of the library was added after this comparison: most of its magnets, ordered alloys and semimetals, every crystal of over 24 atoms, and those with Pr, Nd or a noble gas.", "properties": {"work of separation": {"bar": "missed, with an error in a change of 1.18 J/m², against a bar of 0.45 and 1.44 for predicting no change", "least_change_taken_as_resolved": "1.45 J/m²"}, "contact potential": {"bar": "missed, with an error in a change of 0.41 eV, against a bar of 0.30 and 0.82 for predicting no change", "least_change_taken_as_resolved": "0.45 eV"}}}, "warnings": ["Nothing tests how far the two crystals would react in time, or whether this interface could be grown. Other faces, endings or oxygen contents can give very different values."], "substrate": {"formula": "NbRh3", "space_group": "Pm-3m", "lattice_lengths_A": [3.86, 3.86, 3.86], "face": "(111)", "cells_in_the_ending": 1, "outer_planes_before_relaxing": "NbRh₃, NbRh₃ at 2.2 Å", "on_the_relaxed_bare_face": "each element's outermost atom lies at a depth of 0.0 Å for Rh and 0.1 Å for Nb", "bare_work_function_eV": 5.07}, "film": {"formula": "Cu3Au", "space_group": "Pm-3m", "lattice_lengths_A": [3.726, 3.726, 3.726], "face": "(111)", "cells_in_the_ending": 1, "outer_planes_before_relaxing": "Cu₃Au, Cu₃Au at 2.2 Å", "on_the_relaxed_bare_face": "each element's outermost atom lies at a depth of 0.0 Å for Au and 0.1 Å for Cu", "note": "The lattice lengths are the unstrained crystal's, and the bare levels the strained film's.", "bare_work_function_eV": 4.83}, "fit": "1 cell of Cu₃Au(111) on 1 of NbRh₃(111), with [01-1] along [10-1], in 25.8 Å² and 48 atoms; the film is strained by +3.6% and +3.6% in the plane and −2.7% along its normal", "values": {"work_of_separation_J_per_m2": 4.14, "shortest_distance_across_A": 2.62, "contact_potential_eV": -0.24}, "standard_errors": {}, "definitions": {"work_of_separation_J_per_m2": "The energy to part the interface into two relaxed slabs, with the film still strained.", "shortest_distance_across_A": "The shortest distance between an atom of the substrate and one of the film.", "contact_potential_eV": "The film's work function less the substrate's, on the bare faces that join."}, "search": ["the learned potential PET-MAD, with D3's dispersion, relaxed 32 placings, and has a work of separation of 4.43 J/m² for this one", "NbRh₃ ends, before relaxing and in one cell of its face, in NbRh₃, NbRh₃ at 2.2 Å", "Cu₃Au ends, before relaxing and in one cell of its face, in Cu₃Au, Cu₃Au at 2.2 Å"], "other_endings": [], "bonding": "shortest distance across 2.62 Å (Cu–Rh, the film's atom first); contacts within 1.17 times their covalent radii and 0.7 Å of both atoms' shortest: Cu–Rh 27.1 per nm² at 2.62–2.71 Å, Au–Rh 7.8 per nm² at 2.76 Å, Cu–Nb 7.8 per nm² at 2.80 Å, Au–Nb 3.9 per nm² at 2.83 Å", "structure": {"cell_A": [[5.458, 0.0, 0.0], [-2.729, 4.727, 0.0], [0.0, 0.0, 38.4]], "symbols": "Nb Rh Rh Rh Nb Rh Rh Rh Nb Rh Rh Rh Nb Rh Rh Rh Nb Rh Rh Rh Nb Rh Rh Rh Cu Cu Cu Au Cu Cu Cu Au Cu Cu Cu Au Cu Cu Cu Au Cu Cu Cu Au Cu Cu Cu Au", "substrate_atoms": 24, "positions_from_the_learned_potential_A": [[2.73, 1.58, 7.46], [-1.35, 3.93, 7.36], [0.0, 1.6, 7.36], [1.34, 3.93, 7.36], [-0.01, 3.15, 9.46], [4.09, 0.79, 9.57], [2.73, 3.16, 9.56], [1.36, 0.79, 9.56], [0.0, 0.0, 11.78], [1.36, 2.36, 11.78], [2.73, -0.0, 11.78], [-1.36, 2.36, 11.78], [2.73, 1.58, 13.94], [-1.36, 3.94, 13.99], [0.0, 1.58, 14.0], [1.36, 3.94, 14.0], [-0.0, 3.15, 16.31], [4.09, 0.79, 16.21], [2.73, 3.15, 16.2], [1.37, 0.79, 16.19], [0.02, 0.01, 18.31], [1.35, 2.34, 18.43], [-0.03, 4.72, 18.43], [4.08, 2.35, 18.45], [1.37, 2.47, 30.94], [2.65, 4.68, 30.94], [0.1, 4.68, 30.94], [-1.36, 2.37, 31.04], [4.1, 0.81, 28.92], [-0.01, 3.14, 28.92], [2.76, 3.14, 28.92], [1.38, 0.79, 28.93], [-1.35, 3.94, 26.85], [2.74, 1.58, 26.85], [0.01, 1.58, 26.85], [1.38, 3.94, 26.85], [1.38, 2.36, 24.77], [0.02, 0.0, 24.77], [2.74, 0.01, 24.78], [-1.35, 2.37, 24.78], [4.11, 0.81, 22.7], [0.02, 3.16, 22.73], [2.75, 3.15, 22.7], [1.38, 0.79, 22.67], [-1.33, 3.89, 20.59], [2.78, 1.6, 20.6], [-0.02, 1.62, 20.59], [1.4, 3.96, 20.66]], "relaxed_positions_A": [[2.73, 1.58, 7.46], [-1.35, 3.93, 7.36], [0.0, 1.6, 7.36], [1.34, 3.93, 7.36], [-0.01, 3.15, 9.46], [4.09, 0.79, 9.57], [2.73, 3.16, 9.56], [1.36, 0.79, 9.56], [0.0, 0.0, 11.78], [1.36, 2.36, 11.78], [2.73, 0.0, 11.78], [-1.36, 2.36, 11.78], [2.73, 1.57, 13.96], [-1.36, 3.94, 14.0], [0.0, 1.58, 14.0], [1.36, 3.93, 14.0], [-0.01, 3.15, 16.32], [4.09, 0.79, 16.21], [2.73, 3.15, 16.21], [1.37, 0.79, 16.21], [0.03, 0.01, 18.32], [1.36, 2.35, 18.43], [-0.02, 4.73, 18.44], [4.08, 2.35, 18.46], [1.37, 2.48, 30.95], [2.64, 4.69, 30.95], [0.09, 4.69, 30.95], [-1.36, 2.38, 31.05], [4.1, 0.82, 28.93], [-0.02, 3.15, 28.93], [2.75, 3.15, 28.93], [1.37, 0.8, 28.94], [-1.36, 3.95, 26.86], [2.74, 1.59, 26.86], [0.0, 1.59, 26.86], [1.37, 3.95, 26.86], [1.38, 2.36, 24.78], [0.02, 0.01, 24.78], [2.73, 0.01, 24.78], [-1.36, 2.37, 24.79], [4.12, 0.81, 22.7], [0.02, 3.16, 22.73], [2.76, 3.15, 22.71], [1.38, 0.79, 22.67], [-1.32, 3.89, 20.6], [2.79, 1.6, 20.61], [-0.01, 1.62, 20.6], [1.4, 3.95, 20.67]], "largest_force_eV_per_A": 0.02}, "run_times": ["structure search with the learned potential PET-MAD and D3 (48 atoms): 100 s on 16 vCPUs (AMD EPYC).", "r²SCAN+rVV10 relaxation of a slab in our DFT code, 3 runs (24 to 48 atoms): 22 to 70 s each on 16 vCPUs (AMD EPYC).", "r²SCAN+rVV10 single point of a slab in our DFT code, 3 runs (24 to 48 atoms): 25 to 184 s each on 16 vCPUs (AMD EPYC)."]}